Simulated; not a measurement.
{"formula": "BaLaGe", "space_group": "Cmcm", "property": "altermagnetism and spin splitting", "method": {"name": "r²SCAN", "program": "dft", "known_error": "Its classing of a given order agreed with a second analysis for all 137 antiferromagnets in our tests, so it is as sure as the calculated order and structure."}, "notes": ["In the calculated order, spins are opposed in all of the La–La pairs at 3.68 Å and in none at 4.50 Å. The real crystal's pattern can be another.", "The remaining notes are on the crystal's structure and ground state.", "r²SCAN can give a metal moments that are too large, or that the real one lacks, and can choose the wrong order."], "caution": "Some of these results are doubtful; see the notes after them.", "values": {"is_altermagnet": false, "largest_spin_moment_within_a_sphere_μB": 0.12, "best_other_order_less_best_altermagnet_meV_per_magnetic_atom": -0.9}, "structure": {"cell": {"a": 4.499, "b": 13.405, "c": 7.364}, "sites": [["Ba", "4c", 0, 0.2844, 0.25], ["La", "4a", 0, 0, 0], ["Ge", "4c", 0, 0.5947, 0.25]], "relaxed_in": "r²SCAN", "starting_structure": "a calculated one from the Alexandria database"}, "ground_state": {"method": "r²SCAN", "program": "dft", "energy_above_hull_meV_per_atom": 95, "magnetic_order": "antiferromagnetic"}, "notes_on_the_results": {"notes": ["It isn't an altermagnet, since a translation takes one spin's atoms to the other's, which makes the two spins' bands the same at every k-point. Of the orders that were searched, the best altermagnet lies within 4 meV per La of it, which is too close to rank. That compares the best order of each sort on the structure and k-points of the search's rougher runs, and so leaves out what each gains by relaxing. The two oppose about the same shares of the near pairs of spins, so a list of orders by those shares may show them as one."]}}